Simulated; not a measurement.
{"formula": "C13H21Cl2FN2Pd", "space_group": "P-1", "property": "Bader charges", "method": {"name": "r²SCAN+rVV10, with Bader's analysis of the density", "program": "our DFT code", "known_error": "In our tests on over 100 crystals, our DFT code's and VASP's mean charges of an element differed by 0.01 e in the median, and by about 0.3 e at most, in perchlorates, where our DFT code's match a calculation with all the electrons."}, "notes": ["Sites are numbered by element in the order of the structure's list, and are given only where an element's atoms differ by 0.05 e or more.", "A Bader charge is not an oxidation state: in a salt it's usually smaller, and in an alloy it also counts how the atoms share the space.", "Our own script averages the atoms' charges, and gives any maximum of the density on a bond between two like atoms of a non-metal or metalloid to those atoms.", "The remaining notes are on the crystal's structure and ground state.", "In a crystal of molecules, the gap in r²SCAN+rVV10 was typically 35 to 45% narrower than by G₀W₀ in our tests."], "structure": {"cell": {"a": 8.334, "b": 9.377, "c": 11.414, "alpha": 105.78, "beta": 95.47, "gamma": 115.79}, "sites": [["N", "2i", 0.013, 0.3681, 0.2748], ["N", "2i", 0.4786, 0.0629, 0.2877], ["H", "2i", 0.0127, 0.4145, 0.7048], ["H", "2i", 0.0329, 0.8049, 0.9034], ["H", "2i", 0.0597, 0.1754, 0.5536], ["H", "2i", 0.087, 0.5362, 0.1707], ["H", "2i", 0.0843, 0.1745, 0.2241], ["H", "2i", 0.1238, 0.556, 0.4553], ["H", "2i", 0.1761, 0.387, 0.436], ["H", "2i", 0.1997, 0.0758, 0.5842], ["H", "2i", 0.2036, 0.3453, 0.1706], ["H", "2i", 0.1942, 0.4705, 0.9882], ["H", "2i", 0.2342, -0.0037, 0.1572], ["H", "2i", 0.289, 0.5459, 0.3704], ["H", "2i", 0.2649, 0.1298, 0.9672], ["H", "2i", 0.2877, 0.1095, 0.3794], ["H", "2i", 0.2916, 0.8513, 0.3282], ["H", "2i", 0.3671, 0.9018, 0.0987], ["H", "2i", 0.4551, 0.8215, 0.2471], ["H", "2i", 0.462, 0.2879, 0.3547], ["H", "2i", 0.4725, 0.052, 0.5912], ["H", "2i", 0.4743, 0.363, 0.9065], ["H", "2i", 0.4818, 0.7849, 0.5279], ["Pd", "2i", 0.2398, 0.7944, 0.6985], ["C", "2i", 0.0224, 0.5186, 0.783], ["C", "2i", 0.0709, 0.2642, 0.1857], ["C", "2i", 0.1596, 0.4706, 0.3917], ["C", "2i", 0.1656, 0.1769, 0.6192], ["C", "2i", 0.2127, 0.6156, 0.8672], ["C", "2i", 0.2828, 0.5761, 0.9622], ["C", "2i", 0.3325, 0.7493, 0.8347], ["C", "2i", 0.375, 0.0197, 0.1566], ["C", "2i", 0.4101, 0.1995, 0.0146], ["C", "2i", 0.4332, 0.1761, 0.3792], ["C", "2i", 0.4338, 0.91, 0.3194], ["C", "2i", 0.4706, 0.6692, 0.0209], ["C", "2i", 0.4796, 0.1585, 0.1088], ["Cl", "2i", 0.0775, 0.1482, 0.7527], ["Cl", "2i", 0.3668, 0.3772, 0.662], ["F", "2i", 0.1474, 0.8337, 0.5385]], "relaxed_in": "r²SCAN+rVV10", "starting_structure": "a measured one from the Crystallography Open Database"}, "values": {"mean_charges_e": {"N": -1.0, "H": 0.06, "Pd": 0.62, "C": 0.11, "Cl": -0.28, "F": -0.78}, "charges_of_unlike_sites_e": {"H1": 0.07, "H2": 0.04, "H3": 0.22, "H4": 0.02, "H5": 0.05, "H6": 0.08, "H7": 0.06, "H8": 0.19, "H9": 0.02, "H10": 0.03, "H11": 0.02, "H12": 0.02, "H13": 0.04, "H14": 0.03, "H15": 0.05, "H16": 0.07, "H17": 0.05, "H18": 0.05, "H19": 0.06, "H20": 0.06, "H21": 0.05, "C1": 0.28, "C2": 0.29, "C3": 0.28, "C4": 0.13, "C5": -0.04, "C6": -0.05, "C7": -0.1, "C8": 0.27, "C9": -0.05, "C10": 0.28, "C11": 0.28, "C12": -0.05, "C13": -0.04}, "mean_basin_volumes_Å3": {"N": 8.1, "H": 6.3, "Pd": 20.2, "C": 9.6, "Cl": 29.5, "F": 16.8}}, "ground_state": {"method": "r²SCAN+rVV10", "program": "our DFT code", "energy_above_hull_meV_per_atom": 225, "magnetic_order": "none"}, "run_times": {"this_property": ["Our DFT code, r²SCAN+rVV10 single point with Bader charges (80 atoms, 60 k-points): 94 s on 16 vCPUs (Intel Xeon)."]}}